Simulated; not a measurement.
{"formula": "Rb2MgCrF6", "space_group": "I4/mmm", "property": "Bader charges", "method": {"name": "r²SCAN+U (U = 1 eV on Cr), with Bader's analysis of the density", "program": "our DFT code", "known_error": "In our tests on over 100 crystals, our DFT code's and VASP's mean charges of an element differed by 0.01 e in the median, and by about 0.3 e at most, in perchlorates, where our DFT code's match a calculation with all the electrons."}, "notes": ["A Bader charge is not an oxidation state: in a salt it's usually smaller, and in an alloy it also counts how the atoms share the space.", "Our own script averages the atoms' charges, and gives any maximum of the density on a bond between two like atoms of a non-metal or metalloid to those atoms.", "The remaining notes are on the crystal's structure and ground state.", "In our tests on five chlorides and bromides, the gap in r²SCAN with a U was up to 1.5 eV too narrow. We have tested no fluoride, whose gap may be several eV too narrow.", "r²SCAN+U can choose the wrong magnetic order, or give one to a crystal that really has none."], "caution": "The crystal's structure or ground state is in some doubt; see the notes after the results.", "structure": {"cell": {"a": 5.932, "c": 8.053}, "sites": [["Rb", "4d", 0, 0.5, 0.25], ["Mg", "2a", 0, 0, 0], ["Cr", "2b", 0, 0, 0.5], ["F", "4e", 0, 0, 0.2534], ["F", "8h", 0.2379, 0.2379, 0]], "relaxed_in": "r²SCAN+U (U = 1 eV on Cr)", "starting_structure": "a calculated one from the Alexandria database"}, "values": {"mean_charges_e": {"Rb": 0.9, "Mg": 1.79, "Cr": 1.61, "F": -0.87}, "mean_basin_volumes_Å3": {"Rb": 21.8, "Mg": 4.5, "Cr": 10.1, "F": 13.9}}, "ground_state": {"method": "r²SCAN+U", "program": "our DFT code", "energy_above_hull_meV_per_atom": 35, "magnetic_order": "ferromagnetic", "kind_of_order_is_decided_in_this_method": false}, "repeats": [{"of": "Bader's analysis", "report": ["The program critic2 divided VASP's r²SCAN+U density of our DFT code's structure among the atoms by Bader's method.", "VASP can't search for the lowest filling of the d orbitals, so it was started from the one that our DFT code found, and kept that.", "Bader charges, in e, as each element's mean: Rb +0.89, Mg +1.72, Cr +1.61 and F −0.85."]}], "notes_on_the_results": {"notes": ["The remaining notes are on the crystal's structure and ground state.", "The lowest calculated mixture of competing phases rests on the fitted energy of Cr, with which that metal's compounds are usually off by 0.1 eV for each of its atoms, and seldom by over 0.3. Alloys and other metal-rich compounds of Cr are left out in r²SCAN+U, and one of them might lower the mixture.", "The magnetic order is undecided, since the lowest states are too close to rank with confidence.", "The gap depends on the order: in r²SCAN+U and on the same k-points, another state, with opposed spins and no net moment, has a gap that is 0.22 eV wider."]}, "run_times": {"this_property": ["Our DFT code, r²SCAN+U single point with Bader charges (10 atoms, 384 k-points, spin-polarised): 68 s on 4 vCPUs (Intel Xeon)."]}}